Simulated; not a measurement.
{"formula": "ZnSc2S4", "space_group": "Fd-3m", "property": "relaxed structure and ground state", "method": {"name": "r²SCAN", "program": "dft", "in_general": "The crystal is relaxed with density functional theory in a plane-wave PAW code, using r²SCAN, a meta-GGA functional, with spin. DFT starts from a learned potential's guess (PET-MAD or PET-OMat) where that lies near the starting structure, and from the starting structure too where the guess goes far. A few collinear magnetic orders are tried wherever a moment survives, and the relaxation keeps the starting symmetry unless such an order lowers it. All this is at 0 K, for perfectly ordered crystals, without zero-point energy, spin–orbit coupling, a Hubbard U or long-range dispersion forces."}, "values": {"volume_Å3_per_atom": 20.62, "density_g_per_cm3": 3.26, "formation_energy_eV_per_atom": -1.847, "cohesive_energy_eV_per_atom": 4.9, "band_gap_eV": 0.93, "least_direct_gap_eV": 0.93, "magnetic_order": "none"}, "structure": {"origin_choice": 2, "cell": {"a": 10.491}, "sites": [["Zn", "8a", 0.125, 0.125, 0.125], ["Sc", "16d", 0.5, 0.5, 0.5], ["S", "32e", 0.2545, 0.2545, 0.2545]], "relaxed_in": "r²SCAN", "starting_structure": "a calculated one from the Materials Project", "before_relaxation": {"space_group": "Fd-3m", "origin_choice": 2, "cell": {"a": 10.5}, "sites": [["Zn", "8a", 0.125, 0.125, 0.125], ["Sc", "16d", 0.5, 0.5, 0.5], ["S", "32e", 0.2544, 0.2544, 0.2544]]}}, "notes_on_the_results": {"notes": ["Relaxed ZnSc₂S₄: space group Fd-3m, 14 atoms in the primitive cell, 20.62 Å³ per atom, 3.26 g/cm³", "Neighbours: Zn has 4 S at 2.35 Å [ZnS₄ tetrahedron]. Sc has 6 S at 2.58 Å [ScS₆ octahedron]. S has 1 Zn at 2.35 Å and 3 Sc at 2.58 Å. The shortest Sc–Sc distance is 3.71 Å.", "Formation energy: −1.847 eV per atom, from hcp Zn (space group P6_3/mmc), hcp Sc (space group P6_3/mmc, ferromagnetic in r²SCAN, unlike the real metal; the moments lower it by about 40 meV per atom) and orthorhombic S₈ (space group Fddd).", "Magnetism: no moments survive from a start with parallel spins.", "Band gap (r²SCAN): 0.93 eV, direct, at Γ."]}, "run_times": {"this_calculation": ["r²SCAN single point, 3 runs (14 atoms): from 7 s (128 k-points) to 8 s (3×3×3 k-mesh, spin-polarised) on 4 vCPUs (AMD EPYC), summing to 22 s.", "r²SCAN relaxation (14 atoms, 4×4×4 k-mesh, 3 steps): 9 s on 4 vCPUs (AMD EPYC).", "r²SCAN single point with band energies, 2 runs (14 atoms, 5×5×5 k-mesh): 6 s (bands at 2 k-points) and 10 s (bands at 32 k-points) on 4 vCPUs (AMD EPYC).", "Together these used 3.1 vCPU-minutes."]}}